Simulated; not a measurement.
{"formula": "Pd5Bi", "space_group": "Cmme", "property": "relaxed structure and formation energy", "method": {"name": "r²SCAN", "program": "dft", "known_error": "On alloys and other crystals with few anions or none in our tests, it missed measured formation enthalpies by 0.05 eV per atom and volumes by 1.5% on average. Its competing phases and elements may have used any of our builds. Put on one zero, their energies agreed within 0.13 meV per atom in nine of ten, but about one magnetic run in fifty ended in another state."}, "notes": ["A learned potential took the relaxation's first steps, and DFT finished it. No distortion of lower symmetry was looked for, except any that an order of spins or orbitals brings, so the crystal may be unstable against one.", "The values with spin–orbit coupling rest on a further run, with no atom moved. All the others leave it out. In our tests on four compounds of Pb, formation energies lay 0.12 eV per atom below measured enthalpies on average without the coupling, and 0.03 below with it.", "The hull is built from a list of measured and predicted phases of these elements, in the same method. Most of those were relaxed by a learned potential and then loosely by DFT, which in a few left the potential's cell as it was.", "In our tests the cohesive energies of 22 transition metals missed by 0.4 eV per atom on average, and a compound carries its elements' errors in proportion.", "Without spin–orbit coupling, which lowers free atoms of Tl, Pb, Bi and Po, the cohesive energy is too high.", "The states at the Fermi level are averaged over about 0.1 eV.", "A label such as Pd1 counts that element's sites, in the structure's order.", "The formation energy is relative to fcc Pd (ferromagnetic in r²SCAN, unlike the real metal; the moments lower that metal by about 10 meV per Pd atom) and rhombohedral Bi."], "structure": {"cell": {"a": 5.729, "b": 7.899, "c": 8.686}, "sites": [["Pd", "4a", 0.25, 0, 0], ["Pd", "4g", 0, 0.25, 0.1731], ["Pd", "4g", 0, 0.25, 0.4945], ["Pd", "8l", 0.25, 0, 0.3392], ["Bi", "4g", 0, 0.25, 0.8231]], "relaxed_in": "r²SCAN", "before_relaxation": {"source": "a calculated one, made by putting other elements into a structure from the Materials Project or the Crystallography Open Database and relaxing it with the learned potential PET-OMat", "space_group": "Cmme", "cell": {"a": 5.783, "b": 7.936, "c": 8.812}, "sites": [["Pd", "4a", 0.25, 0, 0], ["Pd", "4g", 0, 0.25, 0.1756], ["Pd", "4g", 0, 0.25, 0.495], ["Pd", "8l", 0.25, 0, 0.3402], ["Bi", "4g", 0, 0.25, 0.8248]]}}, "values": {"formation_energy_eV_per_atom": -0.185, "energy_above_hull_meV_per_atom": 10, "cohesive_energy_eV_per_atom": 3.98, "band_gap_eV": 0.0, "states_at_fermi_level_per_eV_per_atom": 0.56, "unenhanced_sommerfeld_coefficient_mJ_per_K2_per_mol_of_atoms": 1.32, "density_g_per_cm3": 12.52, "volume_Å3_per_atom": 16.38, "magnetic_order": "none", "formation_energy_with_spin_orbit_eV_per_atom": -0.146, "band_gap_with_spin_orbit_eV": 0.0, "states_at_fermi_level_with_spin_orbit_per_eV_per_atom": 0.58, "dimensions_of_bonding": 3, "is_polar": false, "nearest_neighbours_Å": {"Pd–Pd": 2.79, "Pd–Bi": 2.82}, "neighbours": {"Pd1": "8 Pd (2 at 2.86, 4 at 2.87 and 2 at 2.95 Å) and 4 Bi at 2.88 Å [cuboctahedron]", "Pd2": "9 Pd (1 at 2.79, 4 at 2.83 and 4 at 2.87 Å) and 3 Bi (2 at 2.86 and 1 at 3.04 Å) [cuboctahedron]", "Pd3": "11 Pd (5 at 2.79, 4 at 2.84 and 2 at 2.87 Å) and 1 Bi at 2.85 Å [cuboctahedron]", "Pd4": "10 Pd at 2.79 to 2.95 Å and 2 Bi at 2.82 Å [cuboctahedron]", "Bi": "12 Pd at 2.82 to 3.04 Å [cuboctahedron]"}, "lowest_mixture_of_other_formulas": [{"formula": "Pd13Bi2", "space_group": "P-1", "share_of_atoms": 0.5, "formation_energy_eV_per_atom": -0.161, "structure_is_from": "our own calculations"}, {"formula": "Pd4Bi", "space_group": "I4/m", "share_of_atoms": 0.5, "formation_energy_eV_per_atom": -0.21, "structure_is_from": "our own calculations"}], "energy_above_that_mixture_meV_per_atom": 0}, "notes_on_the_results": {"notes": ["The crystal lies 10 meV per atom above another structure of this formula, one from Alexandria in space group C2/m. That structure has a formation energy of −0.195 eV per atom and 16.4 Å³ per atom, and is listed with 6 atoms in its primitive cell. On its own mesh of k-points, that structure's gap is zero in r²SCAN.", "No lower state came from starting with parallel spins."]}, "run_times": {"relaxation_and_ground_state": ["r²SCAN single point, 4 runs (12 atoms): from 8 s (144 k-points, light settings) to 24 s (144 k-points, spin-polarised, light settings) on 4 vCPUs, summing to 54 s.", "r²SCAN single point (12 atoms, 500 k-points): 9 s on 16 vCPUs (AMD EPYC).", "r²SCAN relaxation, 2 runs (12 atoms): 22 s (240 k-points, 5 steps) and 39 s (500 k-points, 6 steps) on 4 vCPUs (Intel Xeon 6975P-C).", "r²SCAN single point with band energies (12 atoms, 256 k-points, bands at 208 k-points): 26 s on 16 vCPUs (Intel Xeon).", "r²SCAN single point with density of states (12 atoms, 108 k-points, 864-point k-mesh for the density of states): 28 s on 4 vCPUs (Intel Xeon 6975P-C).", "r²SCAN+SOC single point with density of states (12 atoms, 108 k-points, 864-point k-mesh for the density of states): 3.5 min on 4 vCPUs (Intel Xeon Platinum 8223CL).", "Together these used 33 vCPU-minutes."]}}